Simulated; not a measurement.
{"material": "amorphous Y₂O₃ on monolayer WS₂", "family": "amorphous insulators on monolayer channels", "design": {"channel": "WS2", "host": "Y", "guest": null, "share": 0.5, "nitrogen": 0}, "what": "one periodic stack of amorphous Y₂O₃ and monolayer WS₂, with two interfaces", "formula": "W12Y44H8O70S24", "method": "A stack is periodic, with one perfect trigonal prismatic sheet of 12 formula units between the two faces of a film of the insulator. The film was melted and quenched alone by the learned potential PET-MAD, with every mass set to 25 u, and four hydrogens on each face, which extra anions balance (two H₂O in an oxide). Restraints kept it within 21 Å, the anions apart, and each hydrogen on an anion near its face. That potential, with D3's dispersion, laid the sheet on the film and set the stack's height. Then r²SCAN+rVV10 relaxed its atoms for up to about eight steps at Γ, and r²SCAN at one other k-point lined up the sheet and the film's middle by the potentials at their atoms. The insulator's edges are medians over 6 cells of the glass alone, which PET-MAD quenched and r²SCAN relaxed. They are from PBE0 with 1/ε∞ of exact exchange, in one snapshot of PET-MAD's zero-point and 300 K vibrations. The sheet is cut from the 2H crystal, as r²SCAN+rVV10 relaxes that. Its edges are the free sheet's in HSE06, each moved as spin–orbit coupling moves r²SCAN's. The code is our DFT code, but for the crystal, the spin–orbit shifts and the glass's ε∞, which are VASP's.", "check_against_measurements": {"summary": "This method failed its check, against 20 barriers for holes by photoemission on MoS₂ and WS₂ of one or more layers. A change of insulator was 1.31 eV off (root mean square), where 0.5 was allowed and predicting no change gives 1.28. The values were 1.0 eV off, and the worst, one each of TiO₂ and ZnO, 2.5 eV. Three changes of channel on silica were 0.95 eV off, against 0.57. Six conduction edges by internal photoemission were from 0.4 eV too low to 1.4 eV too high. These figures are from before hydrogen was tethered to the anions in the melt. The channel's gap, which the barrier for electrons subtracts, is unchecked, as are the density, the permittivity and the bonds.", "properties": {}}, "caveats": ["The barriers rest on the dipoles of the film's faces, which the potential and the assumed amount of hydrogen set, and the standard errors leave that out. The potential feels no long-range field, and nothing keeps a film unpolarised. So a stack's barriers are for the film's middle, between faces whose own can differ by 2 eV. An insulator that is grown on a sheet may meet it quite differently, and its screening of the sheet's gap isn't included.", "A stack has a gap if r²SCAN gives it over 0.3 eV at its one k-point. The others are averaged in, and the mean is unsound if they are the majority.", "By our own rule, a cell is partly crystallised if its cations' strongest Bragg peak is over half a perfect crystal's. Glassy ones have 0.15 to 0.4 of it, and some lie between.", "The hybrid's gaps of these glasses can miss those of real films by about 2 eV either way. Silica's is 9.9 eV against a measured 8.9 (Afanas'ev and Stesmans, 2000).", "The quick quench leaves defects in some films, such as molecules of water, or silicon with under four anions."], "caution": "Some of these results are doubtful; see the notes after them.", "against_photoemission": "In this design's mean, the barrier for holes is 1.70 eV below one group's measured value.", "this_stack": {"electron_barrier_ev": 3.505, "hole_barrier_ev": null, "r2scan_gap_at_one_k_point_ev": 0.979}, "mean_of_all_stacks": {"electron_barrier_ev": 3.091, "hole_barrier_ev": null, "percent_with_a_gap": 100.0}, "partly_crystallised": false, "strongest_bragg_peak_of_the_cations": 0.336, "closest_pair_across_without_hydrogen": {"atoms": "S–Y", "angstrom": 2.84}, "hydrogens_on_no_anion": 0, "quench_ps": 14.7, "structure_from_learned_potential": {"lattice_angstrom": [[10.97, 0.0, 0.0], [-5.485, 9.5, 0.0], [0.0, 0.0, 23.806]], "sites_fractional": [["W", 0.1514, 0.6436, 0.059], ["S", 0.8187, 0.3102, 0.9929], ["S", 0.8191, 0.3105, 0.1249], ["W", 0.3186, 0.977, 0.0598], ["S", 0.9853, 0.6437, 0.9931], ["S", 0.9856, 0.6425, 0.125], ["W", 0.1508, 0.142, 0.06], ["S", 0.8192, 0.8091, 0.9934], ["S", 0.8176, 0.8086, 0.1247], ["W", 0.3194, 0.476, 0.0597], ["S", 0.9854, 0.1428, 0.9931], ["S", 0.9838, 0.1431, 0.1254], ["W", 0.4836, 0.8072, 0.0591], ["S", 0.1536, 0.4767, 0.9949], ["S", 0.1503, 0.4747, 0.1238], ["W", 0.4858, 0.3097, 0.06], ["S", 0.1512, 0.976, 0.9943], ["S", 0.1522, 0.9764, 0.1259], ["W", 0.6506, 0.6423, 0.0593], ["S", 0.3181, 0.3081, 0.9949], ["S", 0.3188, 0.3096, 0.1252], ["W", 0.8199, 0.9763, 0.0586], ["S", 0.4846, 0.642, 0.9932], ["S", 0.4839, 0.6422, 0.1256], ["W", 0.6536, 0.145, 0.0591], ["S", 0.3185, 0.8108, 0.9933], ["S", 0.3188, 0.8106, 0.1242], ["W", 0.8189, 0.4766, 0.0591], ["S", 0.4866, 0.1429, 0.9946], ["S", 0.4865, 0.1431, 0.1253], ["W", 0.9857, 0.8094, 0.0598], ["S", 0.6512, 0.4762, 0.994], ["S", 0.6525, 0.4767, 0.1254], ["W", 0.9837, 0.3081, 0.0589], ["S", 0.651, 0.9746, 0.9938], ["S", 0.6511, 0.977, 0.1228], ["O", 0.6881, 0.4122, 0.8579], ["Y", 0.7726, 0.0081, 0.5891], ["O", 0.0835, 0.4441, 0.3119], ["O", 0.4811, 0.6834, 0.7279], ["Y", 0.7633, 0.6764, 0.5575], ["O", 0.2764, 0.8771, 0.6173], ["Y", 0.813, 0.9873, 0.8465], ["Y", 0.8291, 0.6438, 0.8129], ["O", 0.6304, 0.4884, 0.4065], ["O", 0.8247, 0.2433, 0.6271], ["Y", 0.744, 0.3182, 0.5578], ["O", 0.3748, 0.4192, 0.8688], ["Y", 0.8249, 0.4678, 0.6932], ["O", 0.8669, 0.6934, 0.7185], ["O", 0.3849, 0.2167, 0.2557], ["O", 0.1754, 0.9818, 0.7166], ["Y", 0.5471, 0.3423, 0.3244], ["Y", 0.0727, 0.6852, 0.5407], ["Y", 0.1552, 0.6471, 0.8205], ["Y", 0.0894, 0.7819, 0.6742], ["O", 0.6903, 0.0992, 0.8719], ["O", 0.6794, 0.8995, 0.3767], ["Y", 0.178, 0.171, 0.687], ["O", 0.7138, 0.468, 0.6121], ["Y", 0.848, 0.6906, 0.2724], ["O", 0.4693, 0.9723, 0.4372], ["O", 0.4258, 0.4694, 0.3365], ["Y", 0.8491, 0.2919, 0.3271], ["Y", 0.8682, 0.5794, 0.4088], ["O", 0.3787, 0.707, 0.3432], ["Y", 0.0856, 0.0352, 0.5359], ["O", 0.713, 0.9323, 0.7655], ["O", 0.1357, 0.0801, 0.3445], ["Y", 0.4139, 0.6128, 0.265], ["O", 0.0621, 0.781, 0.8383], ["O", 0.921, 0.2026, 0.7973], ["O", 0.821, 0.899, 0.5168], ["O", 0.8467, 0.7561, 0.3608], ["O", 0.2614, 0.2287, 0.7763], ["O", 0.7045, 0.2796, 0.7469], ["Y", 0.9788, 0.2909, 0.4674], ["O", 0.4269, 0.0462, 0.7891], ["O", 0.5075, 0.6862, 0.456], ["O", 0.6463, 0.6934, 0.2676], ["Y", 0.1792, 0.0017, 0.2676], ["O", 0.7427, 0.1528, 0.4943], ["Y", 0.8989, 0.9905, 0.3439], ["O", 0.9813, 0.7915, 0.5927], ["O", 0.2454, 0.7453, 0.7357], ["Y", 0.6515, 0.9213, 0.4669], ["O", 0.0383, 0.0637, 0.8518], ["Y", 0.2463, 0.554, 0.703], ["O", 0.9635, 0.1995, 0.3803], ["Y", 0.3957, 0.9577, 0.5389], ["O", 0.588, 0.001, 0.6822], ["Y", 0.7294, 0.9142, 0.2277], ["Y", 0.6134, 0.2076, 0.4333], ["O", 0.5468, 0.2863, 0.5045], ["O", 0.939, 0.5203, 0.7825], ["O", 0.2273, 0.6191, 0.2323], ["O", 0.5195, 0.1519, 0.5951], ["O", 0.7191, 0.7523, 0.8489], ["Y", 0.4463, 0.6632, 0.5632], ["O", 0.2826, 0.7083, 0.52], ["O", 0.1071, 0.677, 0.3998], ["O", 0.2127, 0.4272, 0.4334], ["Y", 0.4923, 0.6167, 0.8179], ["O", 0.208, 0.1641, 0.4638], ["Y", 0.4934, 0.3002, 0.7787], ["O", 0.0385, 0.4331, 0.875], ["Y", 0.423, 0.0557, 0.673], ["O", 0.9944, 0.183, 0.5473], ["O", 0.2484, 0.5105, 0.7928], ["O", 0.4268, 0.219, 0.3965], ["O", 0.1875, 0.9111, 0.4977], ["O", 0.2882, 0.5123, 0.6176], ["O", 0.881, 0.0036, 0.667], ["O", 0.0687, 0.7732, 0.2564], ["O", 0.4109, 0.792, 0.8447], ["O", 0.7878, 0.0808, 0.2854], ["O", 0.036, 0.5545, 0.6519], ["O", 0.4318, 0.2636, 0.6883], ["Y", 0.1741, 0.7016, 0.312], ["O", 0.3477, 0.1173, 0.8794], ["Y", 0.6045, 0.6651, 0.3758], ["Y", 0.4703, 0.3284, 0.5979], ["O", 0.9826, 0.4409, 0.5321], ["Y", 0.1917, 0.3162, 0.3521], ["O", 0.6058, 0.5268, 0.7713], ["O", 0.2381, 0.171, 0.599], ["O", 0.843, 0.3635, 0.4132], ["O", 0.9336, 0.9301, 0.2581], ["O", 0.8702, 0.6122, 0.4971], ["O", 0.5078, 0.505, 0.5402], ["Y", 0.249, 0.0131, 0.4117], ["O", 0.5178, 0.8501, 0.2477], ["Y", 0.1792, 0.0015, 0.8109], ["Y", 0.4708, 0.0018, 0.8756], ["Y", 0.718, 0.7798, 0.7013], ["O", 0.5577, 0.898, 0.5507], ["O", 0.7909, 0.4783, 0.3074], ["Y", 0.2916, 0.6534, 0.4329], ["Y", 0.0571, 0.3654, 0.6046], ["O", 0.2475, 0.3658, 0.2528], ["O", 0.6544, 0.7545, 0.6149], ["Y", 0.4837, 0.8754, 0.7549], ["Y", 0.4242, 0.3726, 0.461], ["Y", 0.8197, 0.315, 0.8294], ["O", 0.3012, 0.9361, 0.3241], ["Y", 0.5247, 0.9505, 0.3277], ["O", 0.0841, 0.31, 0.6933], ["O", 0.6196, 0.1828, 0.3385], ["Y", 0.8177, 0.141, 0.7128], ["Y", 0.1424, 0.2964, 0.8276], ["H", 0.1801, 0.3393, 0.2229], ["H", 0.3473, 0.2786, 0.2455], ["H", 0.1125, 0.4572, 0.2728], ["H", 0.2352, 0.6833, 0.2032], ["H", 0.4055, 0.3984, 0.9034], ["H", 0.3097, 0.1432, 0.9106], ["H", 0.6538, 0.4125, 0.8951], ["H", 0.0437, 0.4375, 0.9153]]}, "structure_after_r2scan": {"lattice_angstrom": [[10.97, 0.0, 0.0], [-5.485, 9.5, 0.0], [0.0, 0.0, 23.806]], "sites_fractional": [["W", 0.1514, 0.6293, 0.0601], ["S", 0.8188, 0.2971, 0.9934], ["S", 0.8194, 0.2963, 0.1261], ["W", 0.3193, 0.9637, 0.0602], ["S", 0.985, 0.6296, 0.994], ["S", 0.9854, 0.6282, 0.1268], ["W", 0.1517, 0.1289, 0.0604], ["S", 0.8192, 0.7944, 0.9939], ["S", 0.8175, 0.7948, 0.1262], ["W", 0.319, 0.4621, 0.0603], ["S", 0.9859, 0.129, 0.9934], ["S", 0.9844, 0.1293, 0.126], ["W", 0.4845, 0.7945, 0.0595], ["S", 0.1537, 0.4629, 0.9949], ["S", 0.1502, 0.4605, 0.1254], ["W", 0.4852, 0.2957, 0.0605], ["S", 0.1503, 0.9609, 0.9949], ["S", 0.1529, 0.9633, 0.1268], ["W", 0.6511, 0.6295, 0.0602], ["S", 0.3186, 0.2956, 0.9947], ["S", 0.3189, 0.2954, 0.1263], ["W", 0.8195, 0.962, 0.0592], ["S", 0.4849, 0.6284, 0.9936], ["S", 0.4842, 0.6292, 0.1266], ["W", 0.6535, 0.131, 0.0596], ["S", 0.3182, 0.7965, 0.9937], ["S", 0.3196, 0.7976, 0.1249], ["W", 0.8194, 0.463, 0.0602], ["S", 0.4872, 0.1303, 0.9946], ["S", 0.4868, 0.1299, 0.1264], ["W", 0.9852, 0.795, 0.061], ["S", 0.6517, 0.4631, 0.9948], ["S", 0.6521, 0.4629, 0.1264], ["W", 0.9843, 0.2951, 0.0594], ["S", 0.6518, 0.9618, 0.9935], ["S", 0.6514, 0.9631, 0.1237], ["O", 0.6816, 0.4203, 0.8564], ["Y", 0.7728, 0.0046, 0.5859], ["O", 0.0875, 0.4424, 0.3127], ["O", 0.4769, 0.6956, 0.7271], ["Y", 0.7664, 0.6777, 0.5573], ["O", 0.269, 0.8776, 0.6146], ["Y", 0.8108, 0.9992, 0.8455], ["Y", 0.8262, 0.6555, 0.8098], ["O", 0.635, 0.4878, 0.4058], ["O", 0.8311, 0.2728, 0.6337], ["Y", 0.7525, 0.3279, 0.5561], ["O", 0.3488, 0.4338, 0.8728], ["Y", 0.8308, 0.4703, 0.6895], ["O", 0.8615, 0.6996, 0.716], ["O", 0.3858, 0.2143, 0.2551], ["O", 0.1805, 0.9993, 0.7145], ["Y", 0.551, 0.3422, 0.3246], ["Y", 0.0789, 0.6837, 0.5478], ["Y", 0.152, 0.6622, 0.8194], ["Y", 0.0829, 0.795, 0.6751], ["O", 0.6903, 0.1123, 0.8759], ["O", 0.6788, 0.8972, 0.3751], ["Y", 0.202, 0.1967, 0.6862], ["O", 0.7171, 0.4734, 0.6107], ["Y", 0.8517, 0.6901, 0.2762], ["O", 0.4723, 0.9718, 0.4357], ["O", 0.4272, 0.4684, 0.3384], ["Y", 0.852, 0.292, 0.3286], ["Y", 0.8722, 0.5782, 0.4122], ["O", 0.3773, 0.7061, 0.3433], ["Y", 0.0896, 0.0326, 0.537], ["O", 0.7038, 0.9368, 0.7669], ["O", 0.1371, 0.0799, 0.3455], ["Y", 0.4156, 0.6101, 0.2676], ["O", 0.057, 0.7958, 0.8347], ["O", 0.9072, 0.2091, 0.7959], ["O", 0.821, 0.8978, 0.5144], ["O", 0.8495, 0.7566, 0.3628], ["O", 0.277, 0.2454, 0.7763], ["O", 0.7032, 0.2921, 0.7475], ["Y", 0.9826, 0.2875, 0.4696], ["O", 0.428, 0.0651, 0.7915], ["O", 0.5071, 0.6854, 0.4554], ["O", 0.6484, 0.6897, 0.2672], ["Y", 0.1812, 0.0004, 0.2698], ["O", 0.7453, 0.1519, 0.4963], ["Y", 0.9008, 0.9908, 0.3455], ["O", 0.983, 0.8025, 0.5919], ["O", 0.2444, 0.7656, 0.7351], ["Y", 0.6513, 0.9211, 0.4656], ["O", 0.0386, 0.0815, 0.8465], ["Y", 0.2482, 0.575, 0.7006], ["O", 0.9654, 0.1978, 0.382], ["Y", 0.3969, 0.9565, 0.5375], ["O", 0.5785, 0.0103, 0.6844], ["Y", 0.7316, 0.9118, 0.2306], ["Y", 0.616, 0.2078, 0.4337], ["O", 0.5535, 0.2923, 0.5035], ["O", 0.9379, 0.5314, 0.7811], ["O", 0.2298, 0.6147, 0.2307], ["O", 0.5225, 0.1515, 0.5925], ["O", 0.7153, 0.7619, 0.8509], ["Y", 0.4468, 0.6607, 0.5616], ["O", 0.2837, 0.7088, 0.5198], ["O", 0.1069, 0.6737, 0.3981], ["O", 0.2137, 0.4266, 0.4335], ["Y", 0.4864, 0.6242, 0.8182], ["O", 0.211, 0.1659, 0.4641], ["Y", 0.5075, 0.3128, 0.7721], ["O", 0.0361, 0.4485, 0.8733], ["Y", 0.4137, 0.0568, 0.6687], ["O", 0.9947, 0.1808, 0.5513], ["O", 0.2498, 0.5346, 0.791], ["O", 0.4295, 0.2188, 0.3961], ["O", 0.1894, 0.9102, 0.4972], ["O", 0.2866, 0.514, 0.6176], ["O", 0.8626, 0.0055, 0.6669], ["O", 0.0704, 0.7713, 0.2547], ["O", 0.4032, 0.8091, 0.8472], ["O", 0.7935, 0.0823, 0.2855], ["O", 0.0454, 0.5729, 0.6483], ["O", 0.4403, 0.2744, 0.6845], ["Y", 0.1736, 0.6975, 0.3116], ["O", 0.3284, 0.1135, 0.8878], ["Y", 0.6073, 0.6641, 0.3774], ["Y", 0.4765, 0.3295, 0.5931], ["O", 0.9904, 0.4391, 0.5337], ["Y", 0.1926, 0.3142, 0.3537], ["O", 0.6016, 0.5416, 0.7715], ["O", 0.2452, 0.1718, 0.5983], ["O", 0.8456, 0.3621, 0.4152], ["O", 0.9355, 0.9283, 0.2593], ["O", 0.8733, 0.6019, 0.5013], ["O", 0.5102, 0.5061, 0.538], ["Y", 0.2498, 0.0132, 0.4123], ["O", 0.5181, 0.8473, 0.2476], ["Y", 0.1817, 0.0177, 0.8095], ["Y", 0.4687, 0.0195, 0.8753], ["Y", 0.7076, 0.7824, 0.7006], ["O", 0.5572, 0.8954, 0.5491], ["O", 0.7957, 0.4772, 0.3081], ["Y", 0.2898, 0.6519, 0.4333], ["Y", 0.0571, 0.3648, 0.6076], ["O", 0.2512, 0.3646, 0.2527], ["O", 0.6532, 0.7541, 0.6131], ["Y", 0.4787, 0.8858, 0.7569], ["Y", 0.4263, 0.3733, 0.4595], ["Y", 0.8186, 0.3283, 0.8298], ["O", 0.3008, 0.9333, 0.3245], ["Y", 0.5225, 0.9493, 0.3289], ["O", 0.0986, 0.325, 0.7013], ["O", 0.6225, 0.1825, 0.3391], ["Y", 0.8028, 0.1422, 0.713], ["Y", 0.1365, 0.3121, 0.8126], ["H", 0.1807, 0.3411, 0.2241], ["H", 0.3456, 0.2749, 0.2463], ["H", 0.1142, 0.4538, 0.2734], ["H", 0.2458, 0.6917, 0.2066], ["H", 0.3739, 0.3673, 0.8873], ["H", 0.2705, 0.1322, 0.9124], ["H", 0.6366, 0.4266, 0.8901], ["H", 0.0698, 0.4454, 0.9103]]}, "definitions": "The barrier for holes is the channel's valence edge less the insulator's, and that for electrons is the insulator's conduction edge less the channel's. By our own rule, the glass's valence edge passes over one filled level for every 20 anions, which in oxides usually puts it 0.2 to 0.7 eV under the highest, and with nitrogen can put it further. Its conduction edge passes over up to as many empty levels that are spread over fewer than ten atoms.", "notes_on_the_results": {"caveats": ["Half or more of this design's stacks partly crystallised, so its mean barriers aren't those of a wholly amorphous insulator."], "why_null": "The main method's barriers for holes are left null, as their mean misses the measurements on this pair by over 1 eV. So are any other method's that miss by as much, and any estimate that is made from them. Those for electrons share the same line-up and weren't compared, so they're doubtful too."}, "run_times": ["r²SCAN and HSE06 on the channel in our DFT code, 2 runs (3 to 12 atoms): 22 to 28 s each on 16 vCPUs (AMD EPYC, Intel Xeon).", "melt, quench and vibrations of the glass with PET-MAD, 6 runs (100 atoms): 794 to 1,457 s each on 4 vCPUs (AMD EPYC, Intel Xeon).", "r²SCAN relaxation of the glass in our DFT code, 6 runs (100 atoms): 71 to 793 s each on 16 vCPUs (AMD EPYC, Intel Xeon).", "levels of the glass in our DFT code, once with HSE06 and twice with dielectric-dependent PBE0, 6 runs (100 atoms): 268 to 374 s each on 16 vCPUs (AMD EPYC, Intel Xeon).", "melt and quench of the film with PET-MAD, 16 runs (122 atoms): 1,244 to 1,571 s each on 4 vCPUs (AMD EPYC).", "relaxation of the sheet on the film with PET-MAD and D3, 16 runs (158 atoms): 348 to 735 s each on 4 vCPUs (AMD EPYC).", "r²SCAN+rVV10 relaxation of the stack in our DFT code, 16 runs (158 atoms): 58 to 243 s each on 16 vCPUs (AMD EPYC, Intel Xeon)."]}